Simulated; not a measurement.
{"formula": "HfPt9In2", "space_group": "P4/mmm", "property": "orbital make-up of the electronic states", "method": {"name": "r²SCAN, with Löwdin's projections of the states", "program": "our DFT code", "known_error": "In our tests on 61 crystals, our DFT code and VASP agreed within 0.05 eV on a centre and 1 point on a share nine times in ten, but another choice of orbitals often changes a share by 10 to 60% of itself, and typically moves a centre by 0.1 eV, or by 0.3 for an early metal's d and 0.7 for a metal's p."}, "notes": ["Our DFT code projects the states on free atoms' orbitals, made orthogonal by Löwdin's method, and our own script averages over energy, so counts and shares are approximate.", "A shell's centre is the mean energy of the middle 80% of its filled states, over all its element's atoms, and its marks are the means around their 10% and 90% points. Its count includes its share of the bonds, so a formally empty shell has one too.", "Energies are from the Fermi level, and states are counted down to −12 eV, or −17 for Hf 5d, In 5s and In 5p. A shell may have gaps between its marks, so its centre is a mean and needn't be a level. Weight in a distant band can pull a mark far out, and the centre too.", "Densities of states are of both spins, and are converged to about 5%, except beside narrow peaks and in dips. Those at the Fermi level are averaged over about 0.1 eV, so beside a steep edge they take in its tail.", "The rest of the states lies in shells that aren't named, such as most elements' outer s, or in no orbital, as between the atoms. Most metals' empty p shells aren't projected on, so their neighbours' counts and shares take in part of that weight.", "These states are calculated without spin–orbit coupling, which would split Hf 5d, In 5p and Pt 5d."], "structure": {"cell": {"a": 4.015, "c": 12.01}, "sites": [["Hf", "1a", 0, 0, 0], ["Pt", "1c", 0.5, 0.5, 0], ["Pt", "2e", 0, 0.5, 0.5], ["Pt", "2h", 0.5, 0.5, 0.3323], ["Pt", "4i", 0, 0.5, 0.1631], ["In", "2g", 0, 0, 0.3349]], "relaxed_in": "r²SCAN", "starting_structure": "a calculated one from the Alexandria database"}, "values": {"filled_shells": {"Hf 5d": {"electrons_per_atom": 2.9, "centre_eV": -3.75, "lower_mark_eV": -6.3, "upper_mark_eV": -1.0}, "Pt 5d": {"electrons_per_atom": 9.0, "centre_eV": -3.28, "lower_mark_eV": -5.6, "upper_mark_eV": -1.0}, "In 5s": {"electrons_per_atom": 1.2, "centre_eV": -6.27, "lower_mark_eV": -9.1, "upper_mark_eV": -0.7}, "In 5p": {"electrons_per_atom": 2.1, "centre_eV": -4.71, "lower_mark_eV": -7.6, "upper_mark_eV": -1.5}}, "states_at_the_fermi_level_per_eV_per_atom": 0.58, "mean_states_per_eV_per_atom_in_ranges_from_the_fermi_level": {"−1.5 to 0 eV": 0.86, "−0.3 to 0 eV": 0.74, "0 to 0.3 eV": 0.41, "0 to 1.5 eV": 0.23}, "shares_at_the_fermi_level_percent": {"Pt 5d": 88, "Hf 5d": 2, "In 5s": 2, "In 5p": 2, "the rest": 7}, "states_at_the_fermi_level_per_eV_per_atom_of_its_element": {"Hf 5d": 0.16, "Pt 5d": 0.68, "In 5s": 0.056, "In 5p": 0.056}}, "ground_state": {"method": "r²SCAN", "program": "our DFT code", "energy_above_hull_meV_per_atom": 0, "magnetic_order": "none"}, "notes_on_the_results": {"notes": ["Within 1.5 eV of the Fermi level the density of states, per eV and atom and averaged over about 0.1 eV, is highest (1.28) at the lower end of that range. Within 1.5 eV of the Fermi level it is lowest (0.067) at +0.80 eV."]}, "run_times": {"this_property": ["Our DFT code, r²SCAN single point with density of states (12 atoms, 243 k-points, 1,536-point k-mesh for the density of states): 26 s on 16 vCPUs (AMD EPYC)."]}}